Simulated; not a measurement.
{"formula": "Fe5Co6Ge", "space_group": "Immm", "property": "magnetocrystalline anisotropy and orbital moments", "method": {"name": "r²SCAN with spin–orbit coupling, in the projected form, by second variation, summed by tetrahedra, without the spins' canting", "program": "dft", "known_error": "On 20 ferromagnetic metals in our tests, given their measured structures and orders, it had the measured easy direction for 16 and the anisotropy constant within a factor of two for 10, but another order can reverse its sign. r²SCAN has no unique form for spins that can tilt. On 60 random magnets with small cells, in the DFT code but with smearing, older PAW data and coarser k-meshes, the spin–orbit part in its multicollinear form, which we trust less, differed from the projected form's by a median of 21%, and had the other sign for 6."}, "notes": ["The anisotropy field is 2K/M, the magnetic hardness is √(K/μ₀M²), and the bound on the energy product is for a coercivity as large as that field.", "The anisotropy is for 0 K, and includes the dipolar energy. We haven't tested the orbital moments against measurements.", "An element's sites are numbered as they come in the structure.", "The remaining notes are on the crystal's structure and ground state.", "r²SCAN puts the magnetic metals Cr, Fe and Co too low in energy beside many of their compounds, so one that has been made can seem unstable, most of all where that element is among its competing phases.", "r²SCAN can give a metal moments that are too large, or that the real one lacks, and can choose the wrong order."], "structure": {"cell": {"a": 4.028, "b": 5.689, "c": 12.088}, "sites": [["Fe", "2a", 0, 0, 0], ["Fe", "4i", 0, 0, 0.3329], ["Fe", "4j", 0.5, 0, 0.1669], ["Co", "4h", 0, 0.2543, 0.5], ["Co", "8l", 0, 0.2475, 0.1684], ["Ge", "2d", 0.5, 0, 0.5]], "relaxed_in": "r²SCAN", "starting_structure": "a calculated one from the Alexandria database"}, "values": {"anisotropy_constant_MJ_per_m3": 0.14, "anisotropy_energy_meV_per_magnetic_atom": 0.011, "easy_axis": "c", "hard_axis": "b", "direction_is_clear_of_the_k_point_error": true, "anisotropy_field_T": 0.16, "magnetic_hardness_parameter": 0.19, "bound_on_the_energy_product_kJ_per_m3": 257, "spin_magnetisation_T": 2.15, "orbital_moments_μB": {"spins along c": {"Fe1": 0.047, "Fe2": 0.054, "Fe3": 0.054, "Co1": 0.052, "Co2": 0.064}, "spins along a": {"Fe1": 0.049, "Fe2": 0.051, "Fe3": 0.051, "Co1": 0.063, "Co2": 0.059}}}, "ground_state": {"method": "r²SCAN", "program": "dft", "energy_above_hull_meV_per_atom": 5, "magnetic_order": "ferromagnetic"}, "notes_on_the_results": {"notes": ["Spin–orbit coupling is added to the collinear state by second variation. In r²SCAN the spin moments within atomic spheres are Fe1 3.11, Fe2 3.11, Fe3 3.15, Co1 1.78, Co2 1.89 μB. The magnetic atoms are taken to be those of Fe1, Fe2, Fe3, Co1 and Co2.", "The easiest direction is c. Spins along a cost 0.0109 meV per magnetic atom more, and along b, the hardest, 0.0145. The barrier between the first two is K = 0.139 MJ/m³, to within about 0.015 from the k-points and how they are summed.", "In meV per magnetic atom, the energy along a less that along c is made of +0.0129 from spin–orbit coupling in second variation with smearing, +0.0005 from removing the smearing and −0.0025 from the dipolar fields between the atoms (without a sample's shape). Half the change in each element's spin–orbit energy is Fe +0.0165, Co −0.0026, Ge −0.0011. That splits what two elements cause together equally between them, and would add up to the first part if second order were exact.", "Orbital moments are means over a site's atoms, projected on orthogonalised (Löwdin) atomic orbitals, in second variation, and positive where parallel to the atom's spin.", "The dipolar part is summed over the spin density of the run without spin–orbit coupling. It leaves out each atom's field on itself, taking an atom to be all the points that lie nearest to it.", "In its projected form, r²SCAN sees the spin density only along the direction that is being tested, so a tilt of the spins away from that direction has no exchange field. Symmetry lets the spins cant when they lie along some of these directions. The projected form leaves out the energy of that canting, which can exceed the whole anisotropy, and reverse its sign.", "The finest k-mesh has 1,944 points. The directions' energies are summed on it by tetrahedra, which have no smearing but converge more slowly with the k-mesh. The density, the spin and orbital moments and the elements' shares have a Gaussian smearing of 0.1 eV. The PAW data and the cutoff, of 561 eV, are the defaults of the DFT code."]}, "run_times": {"this_property": ["r²SCAN single point (12 atoms, 243 k-points, spin-polarised): 1.7 min on 4 vCPUs (Intel Xeon).", "NumPy and SciPy, dipolar sum over the spin density: 20 s on 4 vCPUs (Intel Xeon).", "r²SCAN single point with force-theorem magnetic anisotropy, continued from the converged state (12 atoms, 243 k-points, 1,944-point k-mesh for the non-self-consistent bands, spin-polarised): 14 min on 4 vCPUs (Intel Xeon).", "Together these used 64 vCPU-minutes."]}}